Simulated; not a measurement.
{"formula": "Zr4Ta3", "space_group": "P6/mmm", "property": "optical response and colour of a metal", "method": {"name": "r²SCAN", "program": "dft", "known_error": "In our tests on 21 metals, its reflectance near 633 nm missed the measured one by 4 percentage points in the median, but by 19 to 28 in copper, TiN and AuAl₂, and in an earlier test by 38 in VN."}, "notes": ["The spectrum is that of independent particles, without local fields or spin–orbit coupling. The free electrons' damping isn't calculated, but taken as 0.1 eV. The transitions between bands are smeared by 0.1 eV, and their lifetimes, which would smooth peaks and dips, are left out.", "A reflectance is a flat surface's at normal incidence, and the colour is that of its mirror reflection in daylight. They and ε are means over polarisations. The film is free-standing and has that mean ε, and the sunlight is AM1.5G. The sphere is far smaller than the wavelength, and a value for a range is a mean over photon energy. The dip is the lowest clear local minimum from 390 to 750 nm, and its place is only rough.", "The lowest plasmon is taken as the first energy at which ε₁ rises through zero with an ε₂ under 2, or under 5 if that zero is sharp. The strongest peak of energy loss can lie far higher. Over 8 eV ε₁ often grazes zero, so the plasmon can be many eV wide, and another zero could have counted. Its energy hasn't been tested against measurement."], "values": {"unscreened_plasma_energy_of_free_electrons_eV": 3.61, "least_unscreened_plasma_energy_over_polarisations_eV": 3.3, "polarisation_of_plasmon_and_onset": "across c", "lowest_plasmon_eV": 18.58, "interband_onset_eV": null, "reflectance_percent": {"450 nm": 58, "550 nm": 59, "633 nm": 61, "650 nm": 60}, "permittivity_at_633_nm": {"ε1": -3.5, "ε2": 28}, "dip_in_reflectance": {"wavelength_nm": 510, "reflectance_percent": 56}, "interband_ε2": {"0.5 eV": 111, "0.75 eV": 76, "1 eV": 58, "1.25 eV": 35, "1.5 eV": 30, "2 eV": 27, "3 eV": 21, "5 eV": 8.2}, "plasmonic_quality_−ε1/ε2_at_633_nm": 0.13, "colour_CIELAB": {"L*": 81, "a*": 3, "b*": 1, "C*": 3}, "sunlight_absorbed_by_an_opaque_piece_percent": 35, "daylight_through_a_10_nm_film_percent": 19, "width_of_hyperbolic_range_eV": 0.0, "absorption_of_a_small_sphere_in_water_um2_per_um3": {"400 to 700 nm": 11, "700 to 1350 nm": 4.1}, "mean_interband_ε2_from_800_to_2500_nm": 58}, "structure": {"cell": {"a": 5.469, "c": 5.67}, "sites": [["Zr", "2c", "1/3", "2/3", 0], ["Zr", "2e", 0, 0, 0.234], ["Ta", "3g", 0.5, 0, 0.5]], "relaxed_in": "r²SCAN", "starting_structure": "a calculated one from the Alexandria database"}, "ground_state": {"method": "r²SCAN", "program": "dft", "energy_above_hull_meV_per_atom": 118, "magnetic_order": "none"}, "notes_on_the_results": {"notes": ["The free electrons' plasma energy is 3.61 eV (3.8 across c and 3.3 along c). The plasmon is given for light polarised across c, where the crystal conducts best. With the transitions between bands, the lowest plasmon lies at 18.58 eV, where that polarisation's ε₁ rises through zero and ε₂, with the free electrons' part, is 0.30.", "Up to 8 eV, the mean ε₂ of the transitions between bands has a local peak of 11 at 6.0 eV. For light polarised across c, the ε₂ of the transitions between bands is already over 1 at 0.3 eV, the lowest energy that is looked at, so no onset is given. A clear window, in which it stays under 1 just above the plasmon, is looked for only where the plasmon lies under 5 eV.", "At 633 nm, by axis, ε is −6.0 + 29i across c and 1.6 + 25i along c. Depending on the polarisation, it reflects 63% across c and 56% along c, a contrast of 7 points.", "The absorption of a small sphere of it in water has no strong, clear peak between 0.5 and 5 eV, but rises to 63 μm² per μm³ by 5 eV. The sphere's plasmon needs ε₁ near −3.5 and a small ε₂.", "From 2.29 eV to 2.77 eV, ε₁ is negative for one polarisation and positive for another, and that is the widest of several such stretches. But to count as hyperbolic it has to be larger in size than ε₂ in both, and no such range is 0.05 eV wide. Within that stretch it comes nearest at 2.44 eV, where ε is −4.8 + 21i across c and 4.5 + 20i along c."]}, "run_times": {"this_property": ["r²SCAN single point with independent-particle optics (7 atoms, 8×8×8 k-mesh, 123 bands, k·p interpolation between the k-points): 38 s on 4 vCPUs (AMD EPYC)."]}}